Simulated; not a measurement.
{"formula": "CuGaS2", "space_group": "I-42d", "property": "vacancy", "of": {"defect": "S vacancy", "charge": 0}, "method": {"name": "r²SCAN supercell, relaxed in a fixed cell", "program": "dft", "known_error": "In 25 pure metals the vacancy's energy was 0.3 eV from the measured one on average and up to 1.1 eV off, and five vacancies other than O's in compounds with a gap were 0.2 to 1.1 eV too low; no alloy or metallic compound was checked, and of magnetic compounds only two oxides, whose O vacancies were 0.3 and 0.9 eV too high."}, "notes": ["It is in a supercell of 64 atoms that repeats every 10.6 Å.", "In the compound the chemical potential of S is at most its element's, and wherever it is lower, the vacancy costs less by as much.", "Only the neutral defect was calculated, though in a crystal with a gap a charged one may cost less.", "The remaining notes are on the crystal's structure and ground state.", "r²SCAN puts Cu's and Ag's filled d levels too high, so such a compound's gap is typically 0.6 to 1.1 eV too narrow, and can close."], "structure": {"cell": {"a": 5.319, "c": 10.513}, "sites": [["Cu", "4a", 0, 0, 0], ["Ga", "4b", 0, 0, 0.5], ["S", "8d", 0.2501, 0.25, 0.125]], "relaxed_in": "r²SCAN", "starting_structure": "a measured one from the Crystallography Open Database"}, "values": {"formation_energy_with_its_atom_put_in_its_element_eV": 2.96, "the_same_with_no_atom_moved_eV": 3.95, "element_as": "orthorhombic S₈ (space group Fddd)", "change_of_net_moment_muB": 0.0}, "ground_state": {"method": "r²SCAN", "program": "dft", "energy_above_hull_meV_per_atom": 0, "magnetic_order": "none"}, "notes_on_the_results": {"notes": ["Relaxing moves the nearest atoms: 2 Cu by 0.52 Å outwards on average; 2 Ga by 0.42 Å inwards on average. The distances that shorten by 0.4 Å or more, to under 3.6 Å, are 1 Ga–Ga from 3.74 to 2.74 Å and 2 Cu–Cu from 3.74 to 3.34 Å.", "The crystal's gap in r²SCAN is 1.25 eV, and the vacancy leaves no level deep in it, and no free electrons or holes. Its filled levels lie in the valence band or near it, so any electrons that it frees have gone there.", "A learned potential (PET-OMat) gave DFT its first guess. It also pushed the atoms around this vacancy to look for other minima, and the lowest that it reached in that way led DFT to a higher form. From the undistorted crystal, DFT reached the same energy. Also relaxed: the same site from a pushed guess, 0.19 eV higher (its largest move is Cu's 0.79 Å and its tightest new contact is Cu–Cu at 2.52 Å)."]}, "run_times": {"this_property": ["The learned potential PET-OMat, relaxations of a supercell with a vacancy (63 atoms, 1 defect position): 28 s on 16 vCPUs (AMD EPYC).", "r²SCAN relaxation in a fixed cell, 4 runs (9 k-points): from 87 s (64 atoms, 4 steps) to 4.8 min (63 atoms, 8 steps) on 16 vCPUs (AMD EPYC), summing to 10 min.", "r²SCAN single point, 8 runs (63 atoms): from 38 s (16 k-points) to 4.5 min (9 k-points, spin-polarised) on 16 vCPUs, summing to 14 min.", "r²SCAN single point, 2 runs (8 atoms): 3 s (72 k-points) and 4 s (128 k-points) on 4 vCPUs (AMD EPYC).", "Together these used 6.7 vCPU-hours.", "Its runs, timed or not, include those on the perfect crystal, but not any shared ones behind its element's energy."]}}